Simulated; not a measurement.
{"material": "amorphous SiO₂/largely crystalline HfO₂ with an oxide layer of 75% Ca and 25% Ra", "family": "dipole layers between amorphous silica and largely crystalline hafnia", "design": {"dopant": "Ca", "codopant": "Ra", "share": 25}, "added_cations_1e14_per_cm2": {"Ca": 5.44, "Ra": 1.81}, "method": "Learned potentials made this structure. NEP89 quenched the two films, and PET-MAD relaxed them, and then, with every mass set to 25 u, melted the middle of the stack at 5000 K, held it at 3200 K for 4.5 ps, cooled it to 1400 K in 9 ps and then to 100 K, and relaxed it. r²SCAN at 500 eV (PAW, Γ point, dipole correction) then relaxed it for up to 12 steps, towards 0.12 eV/Å. Atoms tagged 0 stayed where the potentials put them, and those tagged 2 moved as one body. The undoped stacks' and crystalline oxides' values were calculated beforehand in the DFT code, with the same PAW files. A threshold shift is the vacuum step of a blank, which is the same stack with a layer of HfO₂, less this stack's.", "check_against_measurements": "This method missed its check: for six elements, differences between mean shifts were 0.32 V off, where 0.25 was allowed and predicting no change gives 0.44. That supports a large change's direction, and not its size. The other quantities are unchecked. No measured shift was compared for Ca. No measured shift was compared for Ra.", "limits": "There is no silicon channel, gate metal or fixed charge, and the layer was put at the interface by hand. The potentials have no explicit long-range electrostatics. PET-MAD's energies favour large dipoles more than r²SCAN's do, so it probably exaggerates differences between layers. The slab's free faces can set its gap. The melt's height is fixed by an assumed volume for each oxide, which the added thickness mostly repeats.", "note": "This is one small glass. Its step scatters from glass to glass by 0.6 to 1.2 V, depending on the layer, so only the mean of many is a prediction. A state's shares are as the DFT code divides it among the atoms, and another division would give other shares.", "zero_of_the_shifts": "The blank only adds HfO₂ to HfO₂, which should shift nothing, yet its vacuum step lies 0.26 ± 0.05 V from that of the stack with no layer, for an unknown cause. So the zero of these shifts is unsure by about that much, and those from the blank were mostly more negative than the measured ones.", "threshold_shift_of_all_cells_V": {"mean": -1.107, "standard_error": 0.083, "cells": 127, "mean_from_the_stack_with_no_layer": -0.846}, "r2SCAN": {"vacuum_step_hafnia_less_silica_eV": 1.179, "slab_gap_eV": 2.986, "highest_filled_state_shares": {"O": 0.96, "Si": 0.0, "Hf": 0.04, "Ca": 0.0, "Ra": 0.0}, "lowest_empty_state_shares": {"O": 0.66, "Si": 0.3, "Hf": 0.0, "Ca": 0.04, "Ra": 0.0}, "threshold_shift_V": -2.596, "largest_force_left_eV_per_angstrom": 0.094, "dopants": {"Ca": {"effective_coordination_number": 4.88, "oxygen_bond_angstrom": 2.376, "share_of_its_oxygens_on_Si": 0.81, "share_of_its_oxygens_on_Hf": 0.38}, "Ra": {"effective_coordination_number": 7.02, "oxygen_bond_angstrom": 2.804, "share_of_its_oxygens_on_Si": 0.36, "share_of_its_oxygens_on_Hf": 0.79}}, "Si_O_Si_bridges": 39, "oxygens_on_one_Si": 18, "O_O_bonds": 0}, "structure_from_the_learned_potentials": {"cell_angstrom": [10.5, 10.5, 29.0], "elements": "O O O O O O Si O O O O O Si Si O O Si O O Si O O Si Si O O O Si O Si Si O O O O O Si O O O Si O O Si Si Si O Si Si Si Si Si O O Si Si O O O O O Si O O Si O O O O O O O Hf O Hf Hf O Hf Hf Hf O Hf O O O O O O O Hf Hf O Hf Hf O O O O Hf O O O Hf O O O O Hf O O O O O Hf O O O Hf Hf Hf O Hf O O O Hf Hf O O O O O O O O O O Hf Hf O O O Hf O O Ca Ca O O Ca Ca Ra O Ca O O Ra Ca O O", "tags": "1101110100001111010000111111010101100110101000101111100111111001100000012111212122221221212121112122112121121112211121111222212211221222212111221111111111111111", "positions_angstrom": [[9.678, 8.261, 12.07], [0.726, 1.268, 11.456], [5.738, 10.232, 6.252], [4.251, 8.215, 15.934], [0.908, 6.776, 15.797], [4.68, 1.642, 10.261], [6.43, 6.566, 7.48], [5.906, 6.818, 14.744], [1.25, 0.537, 7.365], [0.655, 1.933, 5.245], [3.642, 8.702, 6.69], [6.142, 5.999, 9.002], [6.238, 2.976, 12.83], [4.858, 6.406, 9.956], [10.067, 1.189, 9.046], [5.451, 9.792, 11.014], [0.728, 7.141, 7.881], [2.325, 2.07, 9.283], [9.621, 7.134, 5.335], [8.644, 1.46, 8.22], [10.139, 5.967, 7.639], [3.02, 0.403, 5.572], [5.442, 8.368, 14.802], [8.76, 1.541, 13.8], [7.186, 8.664, 12.689], [5.018, 3.872, 13.29], [1.09, 3.966, 11.753], [10.215, 6.674, 16.91], [0.461, 9.756, 5.14], [5.748, 8.586, 12.036], [0.999, 1.764, 8.402], [3.964, 5.322, 10.703], [2.16, 6.698, 7.229], [0.822, 7.412, 9.494], [6.7, 3.524, 11.327], [4.944, 6.432, 6.766], [1.363, 0.512, 5.749], [7.887, 2.725, 8.927], [10.128, 2.423, 13.516], [7.773, 0.113, 7.993], [3.456, 0.883, 9.503], [8.379, 9.39, 5.823], [5.673, 1.433, 12.644], [7.14, 9.61, 6.88], [4.124, 10.233, 6.63], [3.674, 7.267, 7.401], [7.588, 2.699, 13.669], [10.28, 2.947, 6.23], [1.781, 5.606, 14.956], [8.729, 9.072, 13.098], [2.07, 0.454, 12.047], [7.823, 2.668, 10.534], [9.51, 8.071, 17.324], [0.056, 8.493, 7.286], [9.87, 8.713, 5.833], [5.812, 0.842, 11.163], [1.612, 9.58, 12.665], [1.908, 6.291, 13.46], [6.935, 5.037, 19.07], [9.261, 3.001, 11.139], [7.332, 1.103, 10.692], [9.252, 5.818, 6.282], [8.962, 2.128, 6.768], [5.488, 7.211, 11.256], [0.129, 2.716, 11.984], [9.746, 4.379, 5.639], [3.961, 7.389, 8.996], [6.796, 8.162, 7.544], [7.65, 5.815, 6.688], [4.055, 0.388, 8.123], [0.745, 3.134, 7.545], [2.682, 10.395, 10.518], [5.269, 6.603, 22.33], [10.423, 3.51, 19.005], [5.163, 9.988, 17.133], [8.914, 4.793, 18.673], [5.268, 2.719, 23.804], [6.916, 7.205, 19.442], [3.518, 4.015, 23.434], [1.758, 0.04, 17.42], [1.769, 2.719, 23.806], [7.02, 9.266, 23.431], [0.019, 0.236, 22.045], [7.018, 2.765, 21.849], [6.189, 9.666, 15.367], [5.271, 7.971, 23.801], [5.268, 10.411, 23.856], [0.674, 9.777, 15.944], [3.516, 2.764, 21.849], [3.735, 1.559, 19.378], [3.518, 9.265, 23.431], [8.821, 6.415, 20.097], [7.016, 4.015, 23.434], [10.492, 1.578, 19.442], [5.665, 9.025, 19.111], [10.277, 1.045, 17.536], [3.518, 0.237, 22.042], [7.449, 10.371, 17.639], [8.766, 6.601, 22.332], [0.022, 8.015, 21.845], [5.486, 1.021, 20.219], [8.7, 1.188, 20.18], [0.019, 9.263, 23.432], [1.85, 1.466, 20.246], [3.52, 5.488, 22.044], [6.5, 7.141, 17.528], [4.441, 3.387, 19.246], [1.768, 6.601, 22.329], [3.352, 0.002, 16.106], [8.806, 1.171, 15.339], [8.096, 3.129, 17.798], [8.769, 7.97, 23.802], [8.768, 10.412, 23.86], [6.134, 3.373, 18.137], [5.176, 1.443, 17.613], [3.624, 6.822, 18.121], [0.019, 2.763, 21.852], [9.15, 9.931, 16.39], [10.349, 8.011, 19.646], [7.186, 10.423, 19.612], [0.671, 9.704, 19.058], [5.27, 1.352, 22.331], [3.52, 8.014, 21.847], [1.768, 5.161, 23.857], [5.268, 5.161, 23.858], [4.938, 6.296, 16.636], [1.768, 1.351, 22.333], [8.77, 2.72, 23.806], [5.395, 4.319, 16.638], [2.338, 1.923, 17.792], [8.765, 5.161, 23.86], [7.017, 5.487, 22.044], [1.818, 7.247, 20.209], [7.022, 8.016, 21.846], [1.768, 7.969, 23.8], [7.021, 0.239, 22.043], [1.769, 10.41, 23.859], [3.666, 8.077, 19.665], [0.017, 4.015, 23.435], [2.944, 1.556, 12.762], [5.135, 6.775, 20.266], [0.266, 6.298, 18.417], [8.77, 1.352, 22.334], [0.016, 5.487, 22.046], [8.388, 8.831, 19.756], [4.344, 5.994, 13.194], [9.895, 3.018, 16.254], [9.233, 5.383, 16.726], [8.923, 8.881, 14.675], [2.156, 8.744, 14.668], [3.276, 3.378, 11.38], [3.504, 2.539, 15.312], [1.187, 4.161, 15.294], [0.652, 6.318, 11.582], [3.398, 9.929, 18.67], [4.695, 8.59, 13.308], [2.292, 4.734, 19.239], [0.229, 9.408, 10.481], [8.754, 0.234, 12.838], [3.353, 5.594, 15.392]]}, "structure_after_r2SCAN": {"cell_angstrom": [10.5, 10.5, 29.0], "elements": "O O O O O O Si O O O O O Si Si O O Si O O Si O O Si Si O O O Si O Si Si O O O O O Si O O O Si O O Si Si Si O Si Si Si Si Si O O Si Si O O O O O Si O O Si O O O O O O O Hf O Hf Hf O Hf Hf Hf O Hf O O O O O O O Hf Hf O Hf Hf O O O O Hf O O O Hf O O O O Hf O O O O O Hf O O O Hf Hf Hf O Hf O O O Hf Hf O O O O O O O O O O Hf Hf O O O Hf O O Ca Ca O O Ca Ca Ra O Ca O O Ra Ca O O", "tags": "1101110100001111010000111111010101100110101000101111100111111001100000012111212122221221212121112122112121121112211121111222212211221222212111221111111111111111", "positions_angstrom": [[9.796, 8.175, 12.135], [0.782, 1.147, 11.488], [5.738, 10.232, 6.252], [4.507, 8.072, 16.056], [1.148, 6.636, 15.827], [4.71, 1.601, 10.288], [6.43, 6.566, 7.48], [6.137, 6.711, 14.782], [1.25, 0.537, 7.365], [0.655, 1.933, 5.245], [3.642, 8.702, 6.69], [6.142, 5.999, 9.002], [6.346, 2.898, 12.9], [4.863, 6.402, 9.974], [10.07, 1.192, 9.026], [5.473, 9.739, 11.108], [0.728, 7.141, 7.881], [2.328, 2.043, 9.279], [9.621, 7.134, 5.335], [8.644, 1.46, 8.22], [10.139, 5.967, 7.639], [3.02, 0.403, 5.572], [5.66, 8.249, 14.9], [8.872, 1.44, 13.887], [7.311, 8.572, 12.68], [5.13, 3.807, 13.341], [1.144, 3.86, 11.734], [10.476, 6.526, 16.97], [0.461, 9.756, 5.14], [5.84, 8.526, 12.105], [0.999, 1.764, 8.402], [3.992, 5.295, 10.7], [2.16, 6.698, 7.229], [0.838, 7.394, 9.484], [6.809, 3.466, 11.404], [4.944, 6.432, 6.766], [1.363, 0.512, 5.749], [7.892, 2.702, 8.958], [10.196, 2.352, 13.524], [7.773, 0.113, 7.993], [3.471, 0.876, 9.519], [8.379, 9.39, 5.823], [5.735, 1.384, 12.68], [7.14, 9.61, 6.88], [4.124, 10.233, 6.63], [3.674, 7.267, 7.401], [7.663, 2.565, 13.768], [10.28, 2.947, 6.23], [2.021, 5.458, 15.01], [8.842, 8.988, 13.163], [2.16, 0.37, 12.067], [7.875, 2.585, 10.57], [9.747, 7.918, 17.338], [0.056, 8.493, 7.286], [9.87, 8.713, 5.833], [5.83, 0.789, 11.203], [1.759, 9.471, 12.673], [2.127, 6.095, 13.482], [7.239, 4.874, 19.145], [9.333, 2.866, 11.128], [7.344, 1.032, 10.69], [9.252, 5.818, 6.282], [8.962, 2.128, 6.768], [5.524, 7.192, 11.264], [0.192, 2.609, 11.993], [9.746, 4.379, 5.639], [3.961, 7.389, 8.996], [6.796, 8.162, 7.544], [7.65, 5.815, 6.688], [4.055, 0.388, 8.123], [0.745, 3.134, 7.545], [2.724, 10.347, 10.501], [5.598, 6.363, 22.443], [10.701, 3.312, 19.071], [5.442, 9.838, 17.254], [9.222, 4.62, 18.74], [5.597, 2.479, 23.916], [7.225, 7.015, 19.541], [3.847, 3.775, 23.546], [2.045, -0.149, 17.503], [2.098, 2.479, 23.918], [7.349, 9.026, 23.544], [0.348, -0.004, 22.158], [7.348, 2.525, 21.962], [6.411, 9.555, 15.425], [5.6, 7.731, 23.914], [5.597, 10.171, 23.968], [0.921, 9.627, 16.012], [3.846, 2.524, 21.961], [4.044, 1.376, 19.494], [3.848, 9.025, 23.544], [9.153, 6.202, 20.196], [7.345, 3.775, 23.546], [10.819, 1.387, 19.542], [5.974, 8.833, 19.248], [10.522, 0.841, 17.631], [3.848, -0.003, 22.154], [7.706, 10.196, 17.745], [9.096, 6.361, 22.444], [0.351, 7.775, 21.958], [5.792, 0.81, 20.316], [9.04, 0.966, 20.284], [0.348, 9.023, 23.545], [2.167, 1.265, 20.362], [3.849, 5.248, 22.157], [6.766, 6.984, 17.616], [4.743, 3.196, 19.357], [2.097, 6.361, 22.442], [3.596, -0.152, 16.17], [9.029, 1.053, 15.412], [8.373, 2.97, 17.862], [9.098, 7.73, 23.915], [9.097, 10.172, 23.973], [6.417, 3.221, 18.228], [5.445, 1.288, 17.697], [3.934, 6.621, 18.232], [0.349, 2.523, 21.964], [9.396, 9.792, 16.483], [10.688, 7.801, 19.776], [7.506, 10.219, 19.739], [0.986, 9.492, 19.151], [5.599, 1.112, 22.443], [3.849, 7.774, 21.959], [2.097, 4.921, 23.969], [5.597, 4.921, 23.971], [5.202, 6.152, 16.734], [2.098, 1.111, 22.446], [9.099, 2.48, 23.919], [5.655, 4.176, 16.744], [2.572, 1.731, 17.924], [9.094, 4.921, 23.972], [7.346, 5.247, 22.156], [2.138, 7.042, 20.317], [7.351, 7.776, 21.958], [2.097, 7.729, 23.913], [7.35, -0.001, 22.156], [2.099, 10.17, 23.971], [3.992, 7.867, 19.778], [0.347, 3.775, 23.548], [3.026, 1.48, 12.764], [5.459, 6.575, 20.374], [0.563, 6.157, 18.46], [9.1, 1.112, 22.447], [0.345, 5.247, 22.158], [8.706, 8.624, 19.853], [4.524, 5.939, 13.302], [10.192, 2.842, 16.364], [9.526, 5.209, 16.79], [9.077, 8.791, 14.723], [2.41, 8.68, 14.722], [3.366, 3.37, 11.564], [3.801, 2.438, 15.492], [1.437, 4.003, 15.309], [0.802, 6.231, 11.68], [3.719, 9.722, 18.722], [4.848, 8.484, 13.42], [2.564, 4.527, 19.45], [0.296, 9.338, 10.578], [8.835, 0.15, 12.893], [3.596, 5.491, 15.438]]}, "run_times": ["melt and quench of 2 cells with the learned potential PET-MAD, 64 runs (160 atoms): 3,443 to 6,582 s each on 4 vCPUs (AMD EPYC, Intel Xeon).", "r²SCAN relaxation, 127 runs (160 atoms): 231 to 2,718 s each on 16 vCPUs (AMD EPYC, Intel Xeon).", "HSE06 single point, 4 runs (160 atoms): 812 to 946 s each on 16 vCPUs (Intel Xeon)."]}